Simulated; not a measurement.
{"formula": "TmPO4", "space_group": "I4_1/amd", "property": "surface energy and band edges", "of": {"face": "(1 0 1)", "termination": "Tm, with 2 O at 0.39 Å beneath it as cut"}, "method": {"name": "r²SCAN on a slab, with HSE06 for the band edges that are marked so", "program": "our DFT code", "known_error": "In our tests on ten faces, ionisation energies were on average 0.4 eV off in HSE06 and 0.8 in r²SCAN, and up to 1.1 and 1.7 too low (MgO), and seven faces' affinities 0.3 and 0.4 eV off on average, and up to 0.9 and 1.2; the surface energy is untested."}, "notes": ["The band edges are the crystal's own, and leave out the face's states in the gap.", "The cut breaks 19.5 Tm–O (2.26 to 2.34 Å) bonds per nm², for the two new faces together.", "The band edges leave out the 4f levels of Tm, which may really lie in the gap and set the ionisation energy or the affinity.", "The slab is bare and stoichiometric. A learned potential (PET-OMat) chose its cut and starting positions, from which r²SCAN relaxed it, with its middle held. A reconstruction may have been missed.", "The remaining notes are on the crystal's structure and ground state.", "Tm is calculated as trivalent, with its 4f electrons held in the core, so their moment and levels are left out. Its PAW file is pslibrary's, regenerated with an added f projector that was set by agreement with VASP.", "Tm's empty 4f level may really lie below the conduction band, and narrow the gap.", "The gap in r²SCAN is usually too narrow, unless a real 4f level lies inside it."], "caution": "Some of these results are doubtful; see the notes after them.", "values": {"surface_energy_J_per_m2": 1.37, "ionisation_energy_eV": 5.71, "electron_affinity_eV": -1.28, "ionisation_energy_hse06_eV": 6.5, "electron_affinity_hse06_eV": -1.64, "gap_at_face_eV": 4.57, "filled_surface_states_above_valence_top_eV": 0.4, "empty_surface_states_below_conduction_bottom_eV": 2.02, "tensile_surface_stress_averaged_over_directions_N_per_m": 0.8, "outer_atoms_move_out_from_slab_middle_A": {"Tm": -0.3}}, "structure": {"origin_choice": 2, "cell": {"a": 6.803, "c": 5.947}, "sites": [["Tm", "4a", 0, 0.75, 0.125], ["P", "4b", 0, 0.25, 0.375], ["O", "16h", 0, 0.0735, 0.2129]], "relaxed_in": "r²SCAN", "starting_structure": "a measured one from the Crystallography Open Database", "slab": {"atoms": 60, "thickness_A": 22.4, "surface_cell": {"a": 5.66, "b": 5.66, "gamma": 106.1}}}, "ground_state": {"method": "r²SCAN", "program": "our DFT code", "energy_above_hull_meV_per_atom": 0, "magnetic_order_without_4f_moments": "none"}, "notes_on_the_results": {"notes": ["The lowest of the face's empty states lies only 0.74 eV under the vacuum level, and so may reach well outside the face.", "The gap is wider than any in our tests, so the band edges may be off by more than in those.", "The remaining notes are on the crystal's structure and ground state.", "Learned potentials relaxed some other structures of this formula and put them higher, and DFT didn't calculate them, so one may still be lower."]}, "run_times": {"this_property": ["The learned potential PET-OMat, first guess at the structure, which DFT may not use (12 atoms): 6 s on 4 vCPUs (AMD EPYC).", "The learned potential PET-OMat, screening and relaxations of candidate slabs, 3 runs (at most 128 atoms): from 63 s (1 face) to 7.1 min (13 faces) on 16 vCPUs, summing to 9.6 min.", "Our DFT code, r²SCAN relaxation in a fixed cell, 6 runs (9 k-points, cell with vacuum): from 6 s (36 atoms, 6 steps) to 24 s (60 atoms, 6 steps) on 16 vCPUs, summing to 84 s.", "Our DFT code, r²SCAN single point, 7 runs: from 9 s (12 atoms, 80 k-points) to 39 s (36 atoms, 12 k-points, cell with vacuum) on 4 vCPUs (Intel Xeon), summing to 2.5 min.", "Our DFT code, r²SCAN single point, 5 runs (cell with vacuum): from 12 s (36 atoms, 16 k-points) to 29 s (60 atoms, 16 k-points) on 16 vCPUs (Intel Xeon), summing to 1.7 min.", "Our DFT code, r²SCAN single point with band energies, 3 runs (60 atoms, cell with vacuum): from 28 s (16 k-points, bands at 24 k-points) to 67 s (16 k-points, bands at 38 k-points) on 16 vCPUs (Intel Xeon), summing to 2.7 min.", "Our DFT code, r²SCAN single point with band energies, 2 runs (12 atoms, bands at 1 k-point): 9 s (32 k-points) and 9 s (45 k-points) on 4 vCPUs (Intel Xeon).", "Our DFT code, HSE06 single point with band energies (12 atoms, 32 k-points, bands at 1 k-point): 15 s on 16 vCPUs (AMD EPYC).", "Our DFT code, HSE06 single point, 3 runs (36 atoms, cell with vacuum): from 2.4 min (6 k-points) to 6.4 min (9 k-points) on 16 vCPUs (Intel Xeon), summing to 12 min.", "Together these used 7.6 vCPU-hours.", "These runs were for 3 cuts of its faces together."]}}